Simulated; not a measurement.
{"formula": "In2SnS4", "space_group": "Pnma", "property": "spin–orbit splittings at the band edges", "method": {"name": "r²SCAN with spin–orbit coupling", "program": "dft", "known_error": "In our tests on 11 semiconductors with no atom heavier than tellurium, r²SCAN's split-off energies were typically 5% under the measured ones (in Carrier and Wei, arXiv:cond-mat/0403409), while its gaps are usually too narrow, and its spin splittings have had only one test against measurement (Sakano et al., arXiv:1205.3005)."}, "notes": ["The bands, and so the gap, were made self-consistent with spin–orbit coupling, with no atom moved.", "The crystal has an inversion, which with time reversal keeps every level twofold, so no band's spins are split."], "values": {"r²SCAN_gap_without_the_coupling_eV": 0.99, "r²SCAN_gap_with_the_coupling_eV": 0.99, "valence_top_at": "Γ", "conduction_bottom_at": "Γ", "valence_spin_splitting_meV": 0, "valence_spin_splitting_coefficient_α_eV_Å": 0, "conduction_spin_splitting_meV": 0, "conduction_spin_splitting_coefficient_α_eV_Å": 0}, "structure": {"cell": {"a": 12.535, "b": 3.943, "c": 13.19}, "sites": [["In", "4c", 0.0683, 0.25, 0.0996], ["In", "4c", 0.1119, 0.25, 0.6305], ["Sn", "4c", 0.2945, 0.25, 0.8648], ["S", "4c", 0.0882, 0.25, 0.444], ["S", "4c", 0.2738, 0.25, 0.1769], ["S", "4c", 0.3802, 0.25, 0.4801], ["S", "4c", 0.4663, 0.25, 0.736]], "relaxed_in": "r²SCAN", "starting_structure": "a guess, made by putting other elements into another crystal's structure, and relaxing or resizing it with learned potentials"}, "ground_state": {"method": "r²SCAN", "program": "dft", "energy_above_hull_meV_per_atom": 22, "magnetic_order": "none"}, "notes_on_the_results": {"notes": ["Without the coupling, neither edge is a threefold level that lies clear of the other bands, so no split-off energy is given.", "The remaining notes are on the crystal's structure and ground state.", "At its size, the gap in r²SCAN is typically 20 to 40% too narrow, by our tests, and can be under half the real one."]}, "run_times": {"this_property": ["r²SCAN+SOC single point with band energies (28 atoms, 24 k-points, with a search for the band edges over many further k-points): 41 s on 16 vCPUs (AMD EPYC)."]}}